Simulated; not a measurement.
{"formula": "SrCo2Ga", "space_group": "R-3m", "property": "orbital make-up of the electronic states", "method": {"name": "r²SCAN, with Löwdin's projections of the states", "program": "our DFT code", "known_error": "In our tests on 61 crystals, our DFT code and VASP agreed within 0.05 eV on a centre and 1 point on a share nine times in ten, but another choice of orbitals often changes a share by 10 to 60% of itself, and typically moves a centre by 0.1 eV, or by 0.3 for an early metal's d and 0.7 for a metal's p."}, "notes": ["Our DFT code projects the states on free atoms' orbitals, made orthogonal by Löwdin's method, and our own script averages over energy, so counts and shares are approximate.", "A shell's centre is the mean energy of the middle 80% of its filled states, over all its element's atoms, and its marks are the means around their 10% and 90% points. Its count includes its share of the bonds, so a formally empty shell has one too.", "Energies are from the Fermi level, and states are counted down to −12 eV, or −17 for Ga 4s and Ga 4p. A shell may have gaps between its marks, so its centre is a mean and needn't be a level. Weight in a distant band can pull a mark far out, and the centre too.", "Densities of states are of both spins, and are converged to about 5%, except beside narrow peaks and in dips. Those at the Fermi level are averaged over about 0.1 eV, so beside a steep edge they take in its tail.", "The rest of the states lies in shells that aren't named, such as most elements' outer s, or in no orbital, as between the atoms. Most metals' empty p shells aren't projected on, so their neighbours' counts and shares take in part of that weight.", "The empty d shell of Sr is projected on for the shares, and not for the counts.", "The d shell of Sr is wide enough to take in part of the neighbours' states, so its weight at the Fermi level can be too high.", "The remaining notes are on the crystal's structure and ground state.", "r²SCAN puts the magnetic metals Cr, Fe and Co too low in energy beside many of their compounds, so one that has been made can seem unstable, most of all where that element is among its competing phases.", "r²SCAN can give a metal moments that are too large, or that the real one lacks, and can choose the wrong order."], "structure": {"cell": {"a": 4.164, "c": 16.25}, "sites": [["Sr", "3a", 0, 0, 0], ["Co", "6c", 0, 0, 0.1785], ["Ga", "3b", 0, 0, 0.5]], "relaxed_in": "r²SCAN", "starting_structure": "a calculated one from the Alexandria database"}, "values": {"filled_shells": {"Co 3d": {"electrons_per_atom": 7.9, "centre_eV": -2.33, "lower_mark_eV": -3.9, "upper_mark_eV": -0.9}, "Ga 4s": {"electrons_per_atom": 1.4, "centre_eV": -7.02, "lower_mark_eV": -8.4, "upper_mark_eV": -3.1}, "Ga 4p": {"electrons_per_atom": 3.0, "centre_eV": -2.73, "lower_mark_eV": -4.8, "upper_mark_eV": -0.7}}, "states_at_the_fermi_level_per_eV_per_atom": 0.37, "mean_states_per_eV_per_atom_in_ranges_from_the_fermi_level": {"−1.5 to 0 eV": 0.9, "−0.3 to 0 eV": 0.34, "0 to 0.3 eV": 0.37, "0 to 1.5 eV": 0.79}, "shares_at_the_fermi_level_percent": {"Co 3d": 55, "Ga 4p": 25, "Sr 4d": 9, "Ga 4s": 2, "the rest": 10}, "states_at_the_fermi_level_per_eV_per_atom_of_its_element": {"Sr 4d": 0.13, "Co 3d": 0.4, "Ga 4s": 0.023, "Ga 4p": 0.37}}, "ground_state": {"method": "r²SCAN", "program": "our DFT code", "energy_above_hull_meV_per_atom": 112, "magnetic_order": "antiferromagnetic"}, "notes_on_the_results": {"notes": ["Within 1.5 eV of the Fermi level the density of states, per eV and atom and averaged over about 0.1 eV, is highest (1.97) at +0.75 eV. It stays above half of that from +0.63 to +0.93 eV. Within 1.5 eV of the Fermi level it is lowest (0.30) at −0.40 eV."]}, "run_times": {"this_property": ["Our DFT code, r²SCAN single point with density of states, 2 runs (8 atoms, 10×10×10 k-mesh, 18×18×18 k-mesh for the density of states, spin-polarised): 2.4 min each on 16 vCPUs (Intel Xeon).", "Of these, the runs added for the analysis of the shells (methods run: r²SCAN) used 38 vCPU-minutes.", "Of these, the runs added for the analysis of the Fermi level (methods run: r²SCAN) used 38 vCPU-minutes.", "A calculation may also rest on runs that weren't added for it."]}}